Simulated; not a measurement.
{"formula": "CaLaPd2Ge4", "space_group": "Amm2", "property": "orbital make-up of the electronic states", "method": {"name": "r²SCAN, with Löwdin's projections of the states", "program": "our DFT code", "known_error": "In our tests on 61 crystals, our DFT code and VASP agreed within 0.05 eV on a centre and 1 point on a share nine times in ten, but another choice of orbitals often changes a share by 10 to 60% of itself, and typically moves a centre by 0.1 eV, or by 0.3 for an early metal's d and 0.7 for a metal's p."}, "notes": ["Our DFT code projects the states on free atoms' orbitals, made orthogonal by Löwdin's method, and our own script averages over energy, so counts and shares are approximate.", "A shell's centre is the mean energy of the middle 80% of its filled states, over all its element's atoms, and its marks are the means around their 10% and 90% points. Its count includes its share of the bonds, so a formally empty shell has one too.", "Energies are from the Fermi level, and states are counted down to −12 eV, or −17 for La 5d, Ge 4s and Ge 4p. A shell may have gaps between its marks, so its centre is a mean and needn't be a level. Weight in a distant band can pull a mark far out, and the centre too.", "Densities of states are of both spins, and are converged to about 5%, except beside narrow peaks and in dips. Those at the Fermi level are averaged over about 0.1 eV, so beside a steep edge they take in its tail.", "The rest of the states lies in shells that aren't named, such as most elements' outer s, or in no orbital, as between the atoms. Most metals' empty p shells aren't projected on, so their neighbours' counts and shares take in part of that weight.", "The empty d shell of Ca is projected on for the shares, and not for the counts.", "The d shells of Ca and La are wide enough to take in part of the neighbours' states, so their weight in the filled states and at the Fermi level can be too high.", "The f shell of La is empty in the free atom, so its count is mixed in from other states, and its weight in the filled states and at the Fermi level depends much on the projection."], "values": {"filled_shells": {"La 5d": {"electrons_per_atom": 2.1, "centre_eV": -2.56, "lower_mark_eV": -8.2, "upper_mark_eV": -0.4}, "La 4f": {"electrons_per_atom": 0.2, "centre_eV": -1.8, "lower_mark_eV": -5.5, "upper_mark_eV": -0.2}, "Pd 4d": {"electrons_per_atom": 9.2, "centre_eV": -3.84, "lower_mark_eV": -5.4, "upper_mark_eV": -2.1}, "Ge 4s": {"electrons_per_atom": 1.4, "centre_eV": -8.71, "lower_mark_eV": -10.8, "upper_mark_eV": -2.9}, "Ge 4p": {"electrons_per_atom": 2.9, "centre_eV": -3.06, "lower_mark_eV": -6.8, "upper_mark_eV": -0.6}}, "states_at_the_fermi_level_per_eV_per_atom": 0.38, "mean_states_per_eV_per_atom_in_ranges_from_the_fermi_level": {"−1.5 to 0 eV": 0.48, "−0.3 to 0 eV": 0.4, "0 to 0.3 eV": 0.42, "0 to 1.5 eV": 0.35}, "shares_at_the_fermi_level_percent": {"Ge 4p": 43, "La 5d": 17, "Pd 4d": 16, "Ca 3d": 8, "Ge 4s": 8, "La 4f": 3, "the rest": 5}, "states_at_the_fermi_level_per_eV_per_atom_of_its_element": {"Ca 3d": 0.24, "La 5d": 0.53, "La 4f": 0.087, "Pd 4d": 0.24, "Ge 4s": 0.057, "Ge 4p": 0.33}}, "structure": {"cell": {"a": 4.252, "b": 4.369, "c": 17.894}, "sites": [["Ca", "2a", 0, 0, 0], ["La", "2b", 0.5, 0, 0.2138], ["Pd", "2a", 0, 0, 0.7804], ["Pd", "2b", 0.5, 0, 0.4292], ["Ge", "2a", 0, 0, 0.3559], ["Ge", "2a", 0, 0, 0.6428], ["Ge", "2b", 0.5, 0, 0.5664], ["Ge", "2b", 0.5, 0, 0.8571]], "relaxed_in": "r²SCAN", "starting_structure": "a calculated one from the Open Quantum Materials Database"}, "ground_state": {"method": "r²SCAN", "program": "our DFT code", "energy_above_hull_meV_per_atom": 40, "magnetic_order": "none"}, "notes_on_the_results": {"notes": ["Within 1.5 eV of the Fermi level the density of states, per eV and atom and averaged over about 0.1 eV, is highest (0.54) at −1.35 eV. Within 1.5 eV of the Fermi level it is lowest (0.29) at +0.80 eV."]}, "run_times": {"this_property": ["Our DFT code, r²SCAN single point with density of states, 2 runs (8 atoms, 648 k-points, 16×16×16 k-mesh for the density of states): 72 to 76 s each on 16 vCPUs (AMD EPYC).", "Of these, the runs added for the analysis of the shells (methods run: r²SCAN) used 20 vCPU-minutes.", "Of these, the runs added for the analysis of the Fermi level (methods run: r²SCAN) used 19 vCPU-minutes.", "A calculation may also rest on runs that weren't added for it."]}}